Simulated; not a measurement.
{"material": "amorphous SiO₂/largely crystalline HfO₂ with an oxide layer of Y", "family": "dipole layers between amorphous silica and largely crystalline hafnia", "design": {"dopant": "Y", "codopant": null, "share": 50}, "added_cations_1e14_per_cm2": {"Y": 7.26}, "method": "Learned potentials made this structure. NEP89 quenched the two films, and PET-MAD relaxed them, and then, with every mass set to 25 u, melted the middle of the stack at 5000 K, held it at 3200 K for 4.5 ps, cooled it to 1400 K in 9 ps and then to 100 K, and relaxed it. r²SCAN at 500 eV (PAW, Γ point, dipole correction) then relaxed it for up to 12 steps, towards 0.12 eV/Å. Atoms tagged 0 stayed where the potentials put them, and those tagged 2 moved as one body. The undoped stacks' and crystalline oxides' values were calculated beforehand in the DFT code, with the same PAW files. A threshold shift is the vacuum step of a blank, which is the same stack with a layer of HfO₂, less this stack's.", "check_against_measurements": "This method missed its check: for six elements, differences between mean shifts were 0.32 V off, where 0.25 was allowed and predicting no change gives 0.44. That supports a large change's direction, and not its size. The other quantities are unchecked. Measured with Y alone, in other stacks: −0.14 V for 0.1 nm of its oxide, and −0.22 V for 0.7 nm (Zheng et al., IEEE Transactions on Electron Devices, 2022).", "limits": "There is no silicon channel, gate metal or fixed charge, and the layer was put at the interface by hand. The potentials have no explicit long-range electrostatics. PET-MAD's energies favour large dipoles more than r²SCAN's do, so it probably exaggerates differences between layers. The slab's free faces can set its gap. The melt's height is fixed by an assumed volume for each oxide, which the added thickness mostly repeats.", "note": "This is one small glass. Its step scatters from glass to glass by 0.6 to 1.2 V, depending on the layer, so only the mean of many is a prediction. A state's shares are as the DFT code divides it among the atoms, and another division would give other shares.", "zero_of_the_shifts": "The blank only adds HfO₂ to HfO₂, which should shift nothing, yet its vacuum step lies 0.26 ± 0.05 V from that of the stack with no layer, for an unknown cause. So the zero of these shifts is unsure by about that much, and those from the blank were mostly more negative than the measured ones.", "threshold_shift_of_all_cells_V": {"mean": -0.468, "standard_error": 0.07, "cells": 128, "mean_from_the_stack_with_no_layer": -0.203}, "r2SCAN": {"vacuum_step_hafnia_less_silica_eV": -0.461, "slab_gap_eV": 4.516, "highest_filled_state_shares": {"O": 0.95, "Si": 0.0, "Hf": 0.05, "Y": 0.0}, "lowest_empty_state_shares": {"O": 0.39, "Si": 0.0, "Hf": 0.6, "Y": 0.0}, "threshold_shift_V": -1.199, "largest_force_left_eV_per_angstrom": 0.098, "dopants": {"Y": {"effective_coordination_number": 5.29, "oxygen_bond_angstrom": 2.261, "share_of_its_oxygens_on_Si": 0.28, "share_of_its_oxygens_on_Hf": 0.66}}, "Si_O_Si_bridges": 44, "oxygens_on_one_Si": 8, "O_O_bonds": 0}, "structure_from_the_learned_potentials": {"cell_angstrom": [10.5, 10.5, 29.0], "elements": "O O O O O O Si O O O O Si O Si O O O O O O Si Si O O O Si O O Si Si O O Si O O O Si Si O O O Si O Si O Si O O O O O Si Si Si O O Si Si O Si O Si O Si O O O Si O O O Si O Hf Hf O O Hf O Hf Hf O O Hf O O Hf O O O O O Hf Hf Hf O O O O O O Hf O Hf O O O Hf O Hf O Hf Hf Hf O O Hf O O O O O O Hf O O O O O O O O Hf O O O Hf Hf O O Hf Hf O O Y O Y O Y Y O O Y O O O Y O O Y O O O Y", "tags": "01110010100100101010101110010100001011001011010001100111001001001101110112221122112222222111111122212222122211122111112121111222112112212122211111111111111111111111", "positions_angstrom": [[5.513, 0.102, 5.405], [9.847, 0.437, 9.646], [7.879, 6.958, 11.998], [6.049, 7.097, 10.264], [1.048, 9.253, 6.168], [4.401, 6.578, 8.293], [4.321, 3.728, 9.512], [0.268, 1.223, 5.364], [4.544, 0.501, 12.018], [9.171, 1.807, 7.35], [7.974, 6.078, 5.235], [3.812, 1.964, 11.787], [6.774, 4.021, 6.214], [9.333, 6.546, 7.977], [7.253, 0.689, 12.429], [2.059, 8.61, 8.482], [9.475, 8.753, 11.176], [5.366, 3.629, 8.295], [9.331, 6.626, 9.608], [2.837, 3.448, 8.855], [5.031, 7.748, 9.214], [8.251, 4.642, 6.014], [4.031, 5.091, 10.399], [9.234, 4.77, 15.093], [4.056, 5.225, 14.961], [6.03, 10.327, 8.419], [4.247, 4.987, 6.251], [6.295, 0.059, 9.994], [10.263, 1.562, 8.502], [2.362, 8.456, 10.032], [8.074, 7.434, 7.422], [4.642, 2.486, 5.996], [9.298, 1.867, 5.73], [9.106, 3.44, 5.292], [0.178, 2.701, 13.632], [2.879, 0.58, 5.904], [6.075, 0.009, 11.62], [2.638, 5.572, 11.086], [4.71, 0.629, 7.878], [7.489, 8.835, 5.309], [10.032, 0.547, 14.752], [4.408, 0.924, 6.288], [2.055, 6.944, 10.494], [0.54, 1.099, 13.576], [7.22, 0.104, 7.365], [4.047, 6.205, 13.679], [5.75, 8.758, 8.182], [9.016, 5.047, 7.403], [2.831, 7.26, 6.348], [2.324, 1.934, 11.014], [1.455, 9.544, 10.795], [1.318, 0.357, 6.284], [1.547, 7.996, 7.074], [1.723, 3.086, 10.013], [2.831, 5.689, 12.689], [1.512, 4.413, 10.936], [7.268, 7.373, 5.989], [4.265, 6.544, 6.671], [6.158, 8.929, 12.226], [5.257, 3.793, 6.683], [1.049, 0.831, 7.821], [6.329, 7.344, 11.831], [5.643, 7.14, 6.029], [7.098, 10.354, 5.753], [4.759, 2.637, 10.616], [3.976, 8.6, 10.148], [0.276, 7.023, 7.357], [10.407, 10.068, 10.9], [3.506, 7.549, 14.363], [0.286, 2.838, 9.331], [8.124, 0.929, 5.092], [9.315, 7.095, 11.187], [3.966, 10.164, 18.14], [0.462, 1.931, 23.478], [0.462, 7.186, 23.476], [5.714, 3.084, 23.899], [3.965, 7.527, 17.929], [2.304, 8.888, 18.392], [9.216, 8.335, 23.901], [9.213, 9.77, 22.372], [0.287, 0.598, 19.818], [9.204, 9.832, 20.28], [2.207, 8.333, 23.902], [7.462, 7.187, 23.481], [7.461, 0.681, 21.891], [3.961, 0.681, 21.889], [2.212, 4.52, 22.379], [5.712, 8.335, 23.908], [9.212, 5.893, 23.85], [5.617, 4.809, 20.194], [6.069, 1.576, 18.854], [2.194, 4.831, 20.143], [5.97, 8.2, 17.693], [3.985, 3.036, 15.135], [7.465, 0.34, 19.782], [9.308, 4.731, 20.297], [7.465, 3.408, 22.085], [3.962, 5.932, 21.894], [0.465, 5.924, 21.896], [5.702, 3.016, 16.187], [0.464, 3.398, 22.087], [3.961, 7.183, 23.48], [5.709, 0.643, 23.846], [2.211, 9.768, 22.371], [2.292, 7.485, 19.986], [0.462, 8.648, 22.078], [2.215, 5.891, 23.851], [5.714, 4.524, 22.375], [3.734, 5.077, 18.019], [4.159, 0.752, 19.741], [9.302, 7.0, 19.109], [5.712, 9.772, 22.377], [9.216, 4.522, 22.378], [7.583, 6.026, 19.557], [5.876, 7.271, 19.626], [0.324, 4.744, 18.106], [2.186, 3.67, 18.282], [5.699, 10.005, 20.336], [2.21, 3.08, 23.907], [5.431, 9.086, 15.985], [3.962, 3.406, 22.09], [1.09, 6.148, 15.316], [3.654, 2.53, 19.05], [4.017, 6.269, 19.722], [7.667, 4.358, 18.352], [9.211, 0.641, 23.845], [3.963, 8.655, 22.092], [0.461, 0.674, 21.893], [4.205, 1.081, 15.337], [8.942, 1.766, 19.807], [7.461, 5.934, 21.897], [0.82, 2.334, 19.021], [2.688, 6.771, 16.247], [9.212, 3.083, 23.904], [5.71, 5.893, 23.849], [1.21, 7.094, 17.792], [7.462, 1.937, 23.474], [0.577, 6.198, 19.664], [7.461, 8.655, 22.09], [2.211, 0.638, 23.843], [3.961, 1.933, 23.475], [9.399, 3.344, 18.67], [2.241, 10.282, 20.154], [9.069, 8.442, 15.515], [5.881, 0.696, 16.612], [9.172, 2.112, 17.062], [8.345, 9.783, 13.743], [7.602, 0.596, 15.307], [9.316, 10.197, 16.737], [5.556, 3.655, 18.3], [7.283, 6.788, 17.461], [0.526, 9.971, 18.163], [8.773, 2.618, 15.079], [2.002, 0.524, 13.668], [2.324, 8.772, 16.294], [5.393, 6.448, 12.803], [9.568, 6.527, 16.548], [3.791, 2.868, 13.107], [7.345, 9.804, 17.994], [3.437, 9.731, 14.711], [10.224, 0.405, 12.278], [10.322, 6.334, 12.134], [2.447, 3.273, 16.341], [0.412, 4.965, 13.665]]}, "structure_after_r2SCAN": {"cell_angstrom": [10.5, 10.5, 29.0], "elements": "O O O O O O Si O O O O Si O Si O O O O O O Si Si O O O Si O O Si Si O O Si O O O Si Si O O O Si O Si O Si O O O O O Si Si Si O O Si Si O Si O Si O Si O O O Si O O O Si O Hf Hf O O Hf O Hf Hf O O Hf O O Hf O O O O O Hf Hf Hf O O O O O O Hf O Hf O O O Hf O Hf O Hf Hf Hf O O Hf O O O O O O Hf O O O O O O O O Hf O O O Hf Hf O O Hf Hf O O Y O Y O Y Y O O Y O O O Y O O Y O O O Y", "tags": "01110010100100101010101110010100001011001011010001100111001001001101110112221122112222222111111122212222122211122111112121111222112112212122211111111111111111111111", "positions_angstrom": [[5.513, 0.102, 5.405], [9.867, 0.433, 9.633], [7.974, 6.946, 11.949], [6.154, 7.098, 10.181], [1.048, 9.253, 6.168], [4.401, 6.578, 8.293], [4.328, 3.668, 9.513], [0.268, 1.223, 5.364], [4.574, 0.494, 12.067], [9.171, 1.807, 7.35], [7.974, 6.078, 5.235], [3.738, 1.918, 11.784], [6.774, 4.021, 6.214], [9.333, 6.546, 7.977], [7.275, 0.752, 12.37], [2.059, 8.61, 8.482], [9.494, 8.81, 11.173], [5.366, 3.629, 8.295], [9.371, 6.659, 9.595], [2.837, 3.448, 8.855], [5.06, 7.731, 9.207], [8.251, 4.642, 6.014], [4.103, 5.049, 10.379], [9.501, 4.984, 14.991], [4.189, 5.509, 14.856], [6.03, 10.327, 8.419], [4.247, 4.987, 6.251], [6.299, 0.103, 9.97], [10.263, 1.562, 8.502], [2.392, 8.418, 10.016], [8.074, 7.434, 7.422], [4.642, 2.486, 5.996], [9.298, 1.867, 5.73], [9.106, 3.44, 5.292], [0.346, 2.873, 13.426], [2.879, 0.58, 5.904], [6.114, 0.036, 11.589], [2.708, 5.56, 11.024], [4.71, 0.629, 7.878], [7.489, 8.835, 5.309], [10.342, 0.758, 14.674], [4.408, 0.924, 6.288], [2.09, 6.878, 10.361], [0.74, 1.284, 13.42], [7.22, 0.104, 7.365], [4.159, 6.407, 13.531], [5.75, 8.758, 8.182], [9.016, 5.047, 7.403], [2.831, 7.26, 6.348], [2.28, 1.888, 10.948], [1.49, 9.497, 10.797], [1.318, 0.357, 6.284], [1.547, 7.996, 7.074], [1.715, 3.088, 9.996], [2.924, 5.822, 12.605], [1.577, 4.4, 10.955], [7.268, 7.373, 5.989], [4.265, 6.544, 6.671], [6.223, 8.948, 12.111], [5.257, 3.793, 6.683], [1.049, 0.831, 7.821], [6.449, 7.376, 11.74], [5.643, 7.14, 6.029], [7.098, 10.354, 5.753], [4.708, 2.521, 10.569], [4.004, 8.555, 10.166], [0.276, 7.023, 7.357], [10.466, 10.086, 10.882], [3.69, 7.822, 14.092], [0.274, 2.857, 9.313], [8.124, 0.929, 5.092], [9.397, 7.146, 11.166], [4.38, 10.526, 17.914], [0.773, 2.444, 23.18], [0.774, 7.698, 23.178], [6.026, 3.597, 23.601], [4.239, 7.936, 17.66], [2.623, 9.346, 18.109], [9.527, 8.848, 23.603], [9.524, 10.283, 22.074], [0.604, 1.078, 19.54], [9.504, 10.329, 19.944], [2.518, 8.846, 23.604], [7.773, 7.7, 23.183], [7.773, 1.194, 21.593], [4.273, 1.194, 21.591], [2.524, 5.032, 22.081], [6.024, 8.848, 23.61], [9.524, 6.406, 23.552], [5.918, 5.281, 19.859], [6.388, 2.086, 18.549], [2.491, 5.311, 19.848], [6.193, 8.647, 17.444], [4.115, 3.311, 14.936], [7.775, 0.886, 19.499], [9.61, 5.243, 20.005], [7.777, 3.92, 21.787], [4.274, 6.445, 21.596], [0.777, 6.437, 21.598], [5.909, 3.35, 15.871], [0.775, 3.911, 21.789], [4.273, 7.696, 23.182], [6.021, 1.156, 23.548], [2.522, 10.281, 22.073], [2.591, 7.971, 19.723], [0.773, 9.161, 21.78], [2.526, 6.404, 23.553], [6.025, 5.037, 22.077], [3.966, 5.533, 17.69], [4.472, 1.228, 19.459], [9.567, 7.451, 18.744], [6.023, 10.285, 22.079], [9.527, 5.035, 22.08], [7.828, 6.489, 19.267], [6.131, 7.768, 19.399], [0.595, 5.197, 17.832], [2.455, 4.118, 18.003], [6.029, 10.54, 20.061], [2.522, 3.593, 23.609], [5.736, 9.469, 15.659], [4.274, 3.919, 21.792], [1.296, 6.491, 15.139], [3.966, 2.969, 18.661], [4.287, 6.732, 19.442], [7.985, 4.804, 18.053], [9.522, 1.154, 23.547], [4.274, 9.168, 21.794], [0.773, 1.187, 21.595], [4.29, 1.39, 15.276], [9.274, 2.295, 19.677], [7.772, 6.446, 21.599], [1.117, 2.819, 18.782], [2.914, 7.123, 16.05], [9.524, 3.596, 23.606], [6.022, 6.406, 23.551], [1.503, 7.537, 17.56], [7.774, 2.45, 23.176], [0.843, 6.664, 19.389], [7.773, 9.168, 21.792], [2.522, 1.151, 23.545], [4.272, 2.446, 23.177], [9.687, 3.779, 18.433], [2.571, 10.787, 19.854], [9.271, 8.723, 15.37], [6.112, 1.097, 16.389], [9.415, 2.378, 16.958], [8.546, 10.012, 13.681], [7.879, 0.932, 15.139], [9.574, 10.46, 16.626], [5.857, 4.15, 17.932], [7.428, 7.163, 17.233], [0.876, 10.433, 17.896], [9.038, 2.854, 14.95], [2.249, 0.798, 13.357], [2.654, 9.154, 16.03], [5.518, 6.457, 12.674], [9.81, 6.799, 16.344], [3.813, 3.018, 12.956], [7.575, 10.228, 17.768], [3.782, 10.021, 14.418], [10.335, 0.481, 12.229], [10.465, 6.437, 12.075], [2.543, 3.645, 16.062], [0.673, 5.129, 13.602]]}, "run_times": ["melt and quench of 2 cells with the learned potential PET-MAD, 64 runs (164 atoms): 2,638 to 8,267 s each on 4 vCPUs (AMD EPYC, Intel Xeon).", "r²SCAN relaxation, 128 runs (164 atoms): 107 to 719 s each on 16 vCPUs (AMD EPYC, Intel Xeon).", "HSE06 single point, 4 runs (164 atoms): 399 to 619 s each on 16 vCPUs (AMD EPYC, Intel Xeon)."]}